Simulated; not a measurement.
{"formula": "YFe3", "space_group": "R-3m", "property": "an error bar on a formation energy", "method": {"name": "BEEF-vdW's ensemble, starting from the crystal as relaxed in r²SCAN", "program": "VASP 6.6.1", "settings": {"compare": "elements"}, "run_in": "BEEF-vdW", "as_run": ["Energies in BEEF-vdW, by VASP. Each spread is one standard deviation over its ensemble of functionals, with the structures and densities held.", "The crystal was relaxed again in BEEF-vdW, from its ground state's magnetic order, and its volume fell by 0.4% and its order became ferromagnetic."], "by_quantity": ["formation energy: BEEF-vdW, with its ensemble's spread"], "in_general": "The crystal, its elements and competing phases are relaxed in BEEF-vdW, which has an ensemble of variants (Wellendorff et al., 2012). All variants are GGAs with the same dispersion, so their spread misses shared errors. Of our 124 nonmagnetic compounds, 65% had a measured enthalpy within one spread. BEEF-vdW's formation enthalpies averaged 0.18 eV per atom too shallow for insulators, 0.12 for carbides, nitrides and borides, and about right for intermetallics. VASP gives the energies, their parts, forces and stresses, and ASE makes the ensemble's members from the parts. Our own scripts step the structures to their minima, take differences between phases, and work out the members' spread and shares."}, "notes": ["Energies in BEEF-vdW, by VASP. Each spread is one standard deviation over its ensemble of functionals, with the structures and densities held.", "It wasn't set against any competing phase.", "All the ensemble's functionals are GGAs, so its spread leaves out what a U or exact exchange would do to d or f electrons with moments. Our 124 test compounds had no moments."], "values": {"formation_energy_in_BEEF-vdW_in_eV_per_atom": -0.077, "spread_of_the_formation_energy_over_BEEF-vdW's_ensemble_in_eV_per_atom": 0.065}, "structure": {"cell": {"a": 5.188, "c": 24.366}, "sites": [["Y", "3a", 0, 0, 0], ["Y", "6c", 0, 0, 0.1421], ["Fe", "3b", 0, 0, 0.5], ["Fe", "6c", 0, 0, 0.3325], ["Fe", "18h", 0.1653, 0.8347, 0.4136]], "relaxed_in": "r²SCAN", "starting_structure": "a calculated one from the Materials Project"}, "notes_on_the_results": {"notes": ["The crystal was relaxed again in BEEF-vdW, from its ground state's magnetic order, and its volume fell by 0.4% and its order became ferromagnetic.", "Formation energy: −0.077 eV per atom, with a spread of 0.065, from hcp Y (space group P6_3/mmc) and ferromagnetic bcc Fe (space group Im-3m)."], "on_the_method": {"uncertainty_of_the_calculation": {"formation energy": "0.07 eV per atom"}}}, "run_times": {"this_calculation": ["VASP, BEEF-vdW single point, 2 runs (12 atoms, spin-polarised): 2.1 min (36 k-points, light settings) and 9.4 min (256 k-points) on 16 vCPUs (AMD EPYC).", "The learned potential PET-OMat, finite-difference Hessian to precondition DFT's relaxation, 2 runs (12 atoms): 10 to 11 s each on 4 vCPUs (AMD EPYC).", "VASP, BEEF-vdW relaxation, 2 runs (12 atoms, spin-polarised): 15 min (108 k-points, 4 steps) and 23 min (256 k-points, 3 steps) on 16 vCPUs.", "VASP, BEEF-vdW single point with its error ensemble, 3 runs: from 33 s (1 atom, 21×21×21 k-mesh, spin-polarised) to 9.8 min (12 atoms, 256 k-points, spin-polarised) on 16 vCPUs, summing to 11 min.", "Together these used 16 vCPU-hours."]}}